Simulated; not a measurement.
{"formula": "Cs2SrP4O12", "space_group": "I-4", "property": "spin–orbit splittings at the band edges", "method": {"name": "r²SCAN with spin–orbit coupling", "program": "dft", "known_error": "In our tests on 11 semiconductors with no atom heavier than tellurium, r²SCAN's split-off energies were typically 5% under the measured ones (in Carrier and Wei, arXiv:cond-mat/0403409), while its gaps are usually too narrow, and its spin splittings have had only one test against measurement (Sakano et al., arXiv:1205.3005)."}, "notes": ["The bands, and so the gap, were made self-consistent with spin–orbit coupling, with no atom moved.", "Coordinates of k are in the reciprocal axes of the conventional cell.", "The remaining notes are on the crystal's structure and ground state.", "The gap in r²SCAN is typically 20 to 30% too narrow, by our tests."], "values": {"r²SCAN_gap_without_the_coupling_eV": 6.43, "r²SCAN_gap_with_the_coupling_eV": 6.43, "valence_top_at": "near k = (0.13, 0.46, 0.42)", "conduction_bottom_at": "Γ", "valence_spin_splitting_meV": 5, "valence_spin_splitting_coefficient_α_eV_Å": "under 0.05", "conduction_spin_splitting_meV": 0, "conduction_spin_splitting_coefficient_α_eV_Å": "under 0.05"}, "structure": {"cell": {"a": 7.835, "c": 10.534}, "sites": [["Cs", "4e", 0, 0, 0.1741], ["Sr", "2c", 0, 0.5, 0.25], ["P", "8g", 0.1598, 0.2043, 0.5241], ["O", "8g", 0.0387, 0.8149, 0.5659], ["O", "8g", 0.1429, 0.6808, 0.0576], ["O", "8g", 0.1829, 0.7401, 0.3567]], "relaxed_in": "r²SCAN", "starting_structure": "a guess, made by putting other elements into another crystal's structure, and relaxing or resizing it with learned potentials"}, "ground_state": {"method": "r²SCAN", "program": "dft", "energy_above_hull_meV_per_atom": 0, "magnetic_order": "none"}, "notes_on_the_results": {"notes": ["Without the coupling, neither edge is a threefold level that lies clear of the other bands, so no split-off energy is given.", "Spins at the valence edge: the band's two branches lie 5.3 meV apart. The edge lies 0.117 Å⁻¹ from the zone-boundary point k = (0.5, 0, 0.5), where time reversal makes them meet, and 2.4 meV higher than the band there. Near that point they have no splitting that is linear in k, or one with a coefficient under 0.05 eV Å. The fit gives about 0.032, which is too small to be resolved here.", "Spins at the conduction edge: the band's two branches lie within 1 meV of each other. Near Γ they have no splitting that is linear in k, or one with a coefficient under 0.05 eV Å."]}, "run_times": {"this_property": ["r²SCAN+SOC single point with band energies (19 atoms, 3×3×3 k-mesh, with a search for the band edges over many further k-points): 35 s on 16 vCPUs (AMD EPYC)."]}}